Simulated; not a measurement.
{"formula": "Li4Al3Ge3O12Br", "space_group": "P-43n", "property": "electronic permittivity and Born charges", "method": {"name": "HSE06 perturbation theory, with the ions held, on the structure from r²SCAN", "program": "dft", "known_error": "In our tests of HSE06 on 19 crystals without moments, the electronic permittivity was typically 2% from the measured one, and at worst 35% too low."}, "notes": ["The indices and the reflectance, at normal incidence, hold well below the gap and above the vibrations, and the polarisability is by Clausius and Mossotti's relation.", "Tensors have x along a and y in the plane of a and b, and a Born tensor is that of the atom at its site's listed position, with a row for each direction of the field.", "The structure's stability wasn't tested in HSE06.", "The remaining notes are on the crystal's structure and ground state.", "The gap in r²SCAN is typically 20 to 30% too narrow, by our tests."], "values": {"electronic_permittivity": 2.49, "refractive_index": 1.58, "principal_refractive_indices": [1.579, 1.579, 1.579], "birefringence": 0.0, "reflectance_below_the_gap": 0.05, "electronic_polarisability_Å3_per_formula_unit": 25.7, "electronic_permittivity_tensor": [[2.49, 0, 0], [0, 2.49, 0], [0, 0, 2.49]], "born_charges_e": [{"site": "Li", "mean": 1.08, "tensor": [[1.08, -0.01, 0.05], [0.05, 1.08, -0.01], [-0.01, 0.05, 1.08]]}, {"site": "Al", "mean": 2.6, "tensor": [[2.93, 0, 0], [0, 2.44, 0.38], [0, -0.38, 2.44]]}, {"site": "Ge", "mean": 3.08, "tensor": [[3.32, 0, 0], [0, 2.96, -0.2], [0, 0.2, 2.96]]}, {"site": "O", "mean": -1.7, "tensor": [[-1.49, 0.11, 0.05], [0.12, -1.83, -0.59], [-0.06, -0.58, -1.77]]}, {"site": "Br", "mean": -1.02}]}, "structure": {"cell": {"a": 8.645}, "sites": [["Li", "8e", 0.1791, 0.1791, 0.1791], ["Al", "6c", 0.25, 0.5, 0], ["Ge", "6d", 0.25, 0, 0.5], ["O", "24i", 0.0971, 0.3621, 0.6384], ["Br", "2a", 0, 0, 0]], "relaxed_in": "r²SCAN", "starting_structure": "a calculated one from the Materials Project"}, "ground_state": {"method": "r²SCAN", "program": "dft", "energy_above_hull_meV_per_atom": 2, "magnetic_order": "none"}, "run_times": {"this_property": ["HSE06 single point (46 atoms, 4 k-points): 11 s on 16 vCPUs (AMD EPYC).", "HSE06 DFPT permittivity and Born charges with their ground state (46 atoms, 4 k-points, further k-points of its own for the field's response): 88 s on 16 vCPUs (AMD EPYC).", "Together these used 26 vCPU-minutes."]}}